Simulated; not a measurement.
{"formula": "V2Ru5Ge", "space_group": "Pbam", "property": "plasma frequency and Fermi velocity", "method": {"name": "r²SCAN", "program": "The DFT code and BoltzTraP2 26.3.1", "known_error": "In our tests on 28 metals, its plasma frequencies missed the measured ones by 13% in the median and were mostly too high, most of all in the magnets Fe and FeSn, at 1.7 and 2.6 times the measured."}, "notes": ["BoltzTraP2 interpolated the bands from 177 irreducible k-points. The sums over the Fermi surface are at 300 K, without spin–orbit coupling. The plasma frequency is Drude's, unscreened. All electrons are taken to have one mean free path λ, which isn't calculated. Correlations that make electrons heavier are left out."], "values": {"plasma_frequency_eV": 2.81, "rms_fermi_velocity_1e5_m_per_s": 2.75, "resistivity_times_mean_free_path_1e-16_ohm_m2": 18.7, "lowest_plasma_frequency_eV": 2.26, "highest_plasma_frequency_eV": 3.25, "resistivity_times_mean_free_path_along_best_axis_1e-16_ohm_m2": 13.6, "resistivity_times_mean_free_path_along_worst_axis_1e-16_ohm_m2": 30.8}, "structure": {"cell": {"a": 5.247, "b": 10.105, "c": 4.055}, "sites": [["V", "4g", 0.1487, 0.1401, 0], ["Ru", "2b", 0, 0, 0.5], ["Ru", "4g", 0.1789, 0.3879, 0], ["Ru", "4h", 0.1184, 0.738, 0.5], ["Ge", "2d", 0, 0.5, 0.5]], "relaxed_in": "r²SCAN", "starting_structure": "a calculated one from the Alexandria database"}, "ground_state": {"method": "r²SCAN", "program": "dft", "energy_above_hull_meV_per_atom": 12, "magnetic_order": "none"}, "notes_on_the_results": {"notes": ["The plasma frequency is 3.25 eV along c, 2.84 along a and 2.26 along b, with a root mean square of 2.81. On their own k-mesh, these sums have 0.54 states per eV and atom at the Fermi level.", "The resistivity times λ is 13.6 × 10⁻¹⁶ Ω m² along c, 18.3 along a and 30.8 along b, with a harmonic mean of 18.7."]}, "run_times": {"this_property": ["r²SCAN single point with band energies, 3 runs (16 atoms, 210 k-points): from 15 s (bands at 80 k-points) to 35 s (bands at 320 k-points) on 16 vCPUs (AMD EPYC), summing to 67 s.", "BoltzTraP2, band interpolation and Boltzmann transport, 2 runs (16 atoms, 10 bands): 3 s (80 irreducible k-points) and 4 s (177 irreducible k-points) on 4 vCPUs (AMD EPYC).", "Together these used 18 vCPU-minutes."]}}